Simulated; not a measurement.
{"formula": "Cu3Au3Zn", "space_group": "P6_3/m", "property": "plasma frequency and Fermi velocity", "method": {"name": "r²SCAN", "program": "The DFT code and BoltzTraP2 26.3.1", "known_error": "In our tests on 28 metals, its plasma frequencies missed the measured ones by 13% in the median and were mostly too high, most of all in the magnets Fe and FeSn, at 1.7 and 2.6 times the measured."}, "notes": ["BoltzTraP2 interpolated the bands from 2205 irreducible k-points. The sums over the Fermi surface are at 300 K, without spin–orbit coupling. The plasma frequency is Drude's, unscreened. All electrons are taken to have one mean free path λ, which isn't calculated. Correlations that make electrons heavier are left out."], "structure": {"cell": {"a": 7.301, "c": 4.391}, "sites": [["Cu", "6h", 0.0449, 0.2205, 0.25], ["Au", "6h", 0.4525, 0.3622, 0.25], ["Zn", "2c", "1/3", "2/3", 0.25]], "relaxed_in": "r²SCAN", "starting_structure": "a calculated one from the Alexandria database"}, "values": {"plasma_frequency_eV": 6.99, "rms_fermi_velocity_1e5_m_per_s": 10.1, "resistivity_times_mean_free_path_1e-16_ohm_m2": 10.6, "lowest_plasma_frequency_eV": 6.47, "highest_plasma_frequency_eV": 7.91, "resistivity_times_mean_free_path_along_best_axis_1e-16_ohm_m2": 8.54, "resistivity_times_mean_free_path_along_worst_axis_1e-16_ohm_m2": 12.0}, "ground_state": {"method": "r²SCAN", "program": "dft", "energy_above_hull_meV_per_atom": 17, "magnetic_order": "none"}, "notes_on_the_results": {"notes": ["The plasma frequency is 6.47 eV in the ab plane and 7.91 along c, with a root mean square of 6.99. On their own k-mesh, these sums have 0.26 states per eV and atom at the Fermi level.", "The resistivity times λ is 12.0 × 10⁻¹⁶ Ω m² in the ab plane and 8.54 along c, with a harmonic mean of 10.6."]}, "run_times": {"this_property": ["r²SCAN single point with band energies, 13 runs (14 atoms, 324 k-points): from 10 s (bands at 54 k-points) to 32 s (bands at 552 k-points) on 16 vCPUs, summing to 5.2 min.", "BoltzTraP2, band interpolation and Boltzmann transport, 5 runs (14 atoms): from 13 s (9 bands, 54 irreducible k-points) to 44 s (10 bands, 2,205 irreducible k-points) on 4 vCPUs (AMD EPYC), summing to 1.9 min.", "Together these used 90 vCPU-minutes."]}}